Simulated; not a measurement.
{"formula": "Ag5(PO4)Se", "space_group": "P4/nmm", "property": "point defect", "of": {"defect": "interstitial O"}, "method": {"name": "HSE06 supercell at one k-point, with the atoms held where r²SCAN left them after a search in PBEsol, and corrected for its size", "program": "VASP 6.6.1, with our DFT code for the band gap and the permittivities, and pydefect 0.10.1 for the correction"}, "notes": ["Charges from +2 to −2 were calculated, in a supercell of 66 atoms whose images lie 9.7 Å apart. There, at one mean-value k-point, away from Γ, VASP relaxed 15 defect structures with PBEsol, and then, with r²SCAN, the best at each charge that the defect held. A relaxation stops, often at its first step in the second functional, once it is predicted to gain under 4 meV more in the first or 8 meV in the second, and that gain is counted. One that runs out of steps may have up to 50 meV left. The size correction (after Kumagai and Oba) uses a static permittivity of 10.4 to 15.1 by axis.", "Each charge's spin was chosen at a k-point that splits degenerate levels, and in PBEsol unless another came close there, so a higher one may be the true one. Only its likeliest places were calculated, so a lower one may have been missed. Only the nearest neighbours are listed, so longer bonds may be left out.", "The remaining notes are on the crystal's structure and ground state.", "r²SCAN puts Cu's and Ag's filled d levels too high, so such a compound's gap is typically 0.8 to 1.5 eV too narrow, and can close."], "caution": "Some of these results are doubtful; see the notes after them.", "structure": {"origin_choice": 2, "cell": {"a": 6.872, "c": 7.29}, "sites": [["Ag", "2c", 0.25, 0.25, 0.0308], ["Ag", "8j", 0.032, 0.032, 0.3053], ["P", "2a", 0.75, 0.25, 0], ["O", "8i", 0.25, 0.5656, 0.8775], ["Se", "2c", 0.25, 0.25, 0.5082]], "relaxed_in": "r²SCAN", "starting_structure": "a calculated one from the Materials Project"}, "values": {"host_band_gap_eV": 1.35, "stable_charges": [1, 0], "transition_levels": [{"charges": "+1/0", "above_valence_band_eV": 0.06, "below_conduction_band_eV": 1.29}]}, "ground_state": {"method": "r²SCAN", "program": "our DFT code", "energy_above_hull_meV_per_atom": 0, "magnetic_order": "none"}, "notes_on_the_results": {"notes": ["VASP then ran HSE06 on five of the defect's structures and on the perfect cell, with the atoms held. Those are the states that were stable in r²SCAN or might become so, and the hybrid hasn't tested any other charge. The valence-band top is the perfect cell's highest level, moved by r²SCAN's step from its k-point to the true top, and the gap of 1.4 eV is HSE06's by our DFT code.", "As the Fermi level rises through the gap, the defect's charge goes from +1 to 0. (+1/0) lies 0.06 eV above the valence-band top and 1.29 eV below the conduction-band bottom. No negative state was found to be stable in the gap (though the crossing (0/−2) lies only 0.15 eV inside the conduction band).", "Counting from the valence-band top, the study from r²SCAN's energies, in the same gap, has (+1/0) at 0.42 eV. Not all of that study's levels are settled.", "At a charge of 0, it has 1 Se at 1.84 Å and 1 Ag at 2.24 Å. At a charge of +1, with one unpaired electron and 41% of the atoms' spin on one O, one Se and one Ag, it has 1 Se at 1.83 Å and 1 Ag at 2.21 Å.", "The level (+1/0) lies so near the valence-band top that the charge +1 may not be stable."], "on_the_method": {"known_error": "This sort of defect wasn't checked systematically, but donors' levels deeper than 0.1 eV were 0.3 eV from measured ones on average, and anion vacancies' 0.5 eV."}}, "run_times": {"this_property": ["Our DFT code, r²SCAN single point (22 atoms, 36 k-points): 24 s on 4 vCPUs (Intel Xeon).", "Our DFT code, HSE06 single point with band energies (22 atoms, 54 k-points, bands at 1 k-point): 3.4 min on 16 vCPUs (Intel Xeon).", "Our DFT code, r²SCAN single point with band energies (22 atoms, 54 k-points, bands at 4 k-points): 37 s on 4 vCPUs (Intel Xeon).", "Our DFT code, r²SCAN DFPT Γ-point phonons, permittivity and Born charges with their ground state (22 atoms, 5×5×5 k-mesh, 8×8×8 k-mesh for the density and further k-points of its own for the field's response): 18 s on one H100 GPU.", "pydefect, finite-size charge corrections, 26 runs: 2 to 7 s each on 4 vCPUs, summing to 73 s.", "Its runs, timed or not, include those on the perfect crystal, and the semilocal search for the defect's structures."]}}